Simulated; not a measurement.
{"formula": "ZnSe", "space_group": "F-43m", "property": "the thermal expansion, the Grüneisen parameter, and the volume and bulk modulus when warm", "method": {"name": "quasi-harmonic phonons, starting from the crystal as relaxed in r²SCAN", "program": "The DFT code; the learned potential PET-OMAD; the learned potential PET-MAD; the learned potential PET-OMat", "settings": {"functional": "PBEsol", "axes": false}, "run_in": "PBEsol", "by_quantity": ["bulk modulus: PBEsol, Reuss's bound at 300 K, on the crystal relaxed again in that", "Grüneisen parameter, linear thermal expansion: PBEsol, quasi-harmonic to first order, at 300 K, on the crystal relaxed again in that", "heat capacity: PBEsol, quasi-harmonic to first order, at constant pressure, with the electrons' part, if any, at 300 K, on the crystal relaxed again in that", "mean linear thermal expansion: PBEsol, quasi-harmonic to first order, on the crystal relaxed again in that"], "in_general": "Phonons at a few wavevectors are calculated with the crystal pulled and pushed, after relaxing it in the chosen functional. Grüneisen's relation gives the expansion, at the volume of 0 K. Further anharmonicity and magnetic disorder are left out. For 50 simple crystals at 300 K, PBEsol and r²SCAN were typically 5–10% off measurement, and one time in ten a quarter off (Adachi, 2009; Corruccini and Gniewek, 1961; others). The DFT code gives the forces and stresses. Our own scripts take the compliance and the phonons by finite differences, and sum over the modes. Learned potentials, on structures that they relaxed, usually guide the choice of wavevectors and swelling.", "caveats": ["Learned potentials only chose its wavevectors and screened its stability.", "This first-order formula was chosen here over the full quasi-harmonic one because it matched measured expansions better, and this crystal may have been among those compared."]}, "caution": "Some of these results are doubtful; see the notes after them.", "values": {"mean_linear_thermal_expansion_at_300_K_by_PBEsol_in_10⁻⁶/K": 7.4, "mean_linear_thermal_expansion_from_300_to_1000_K_by_PBEsol_in_10⁻⁶/K": 8.0, "mean_Grüneisen_parameter_at_300_K_by_PBEsol": 0.82, "thermal_pressure_coefficient_at_300_K_by_PBEsol_in_MPa/K": 1.43, "Reuss_bulk_modulus_at_300_K_by_PBEsol_in_GPa": "63.2 (and 65.2 at 0 K without vibrations)", "heat_capacity_at_constant_pressure_at_300_K_by_PBEsol_in_J/(K·mol_of_atoms)": 23.8, "volume_at_300_K_with_vibrations_by_PBEsol_in_Å³_per_atom": "22.53 (and 22.35 without them)", "mean_linear_thermal_expansion_at_300_K_in_the_full_quasi-harmonic_approximation_by_PBEsol_in_10⁻⁶/K": 7.7, "share_of_the_positive_part_of_the_expansion_at_300_K_that_modes_with_a_negative_Grüneisen_parameter_cancel_by_PBEsol_in_%": 21}, "structure": {"cell": {"a": 5.666}, "sites": [["Zn", "4a", 0, 0, 0], ["Se", "4c", 0.25, 0.25, 0.25]], "relaxed_in": "r²SCAN", "starting_structure": "a measured one from the Crystallography Open Database"}, "notes_on_the_results": {"notes": ["Thermal expansion, quasi-harmonic to first order, in the DFT code with PBEsol, after relaxing the crystal again in that method, to 22.35 Å³ per atom. The phonons are frozen waves at 6 special wavevectors, in supercells of up to 12 atoms, with the crystal pulled and pushed by up to 0.8%. The wavevectors were chosen by the learned potentials PET-OMAD and PET-MAD, which give 7.0 and 9.2 × 10⁻⁶/K for the mean coefficient, on structures that the potentials relaxed and DFT didn't. In our tests such a set typically missed a denser one's mean coefficient by 1%, and one time in ten by 4%.", "At 300 K the mean linear coefficient is 7.4 × 10⁻⁶/K. The mean coefficient is 3.5 at 100 K, 6.6 at 200 K, 7.8 at 400 K, 7.9 at 500 K, 8.0 at 700 K, 8.1 at 1000 K and 8.1 at 1300 K, and averages 8.0 from 300 to 1000 K. The modes and the stiffness are kept as at 0 K, so a real crystal's coefficient usually rises further when hot.", "At 300 K the coefficient is the mean Grüneisen parameter, 0.82, times the heat capacity, 1.75 J/(K cm³), over three times the bulk modulus, 64.2 GPa by Reuss's bound, all at the volume that zero-point motion gives at 0 K. The first two multiply to the thermal pressure coefficient, by which the pressure rises at fixed volume: 1.43 MPa/K. The full quasi-harmonic approximation, which lets the crystal soften as it swells and here, as a simplification, takes each frequency as a straight line in the strain, gives 7.7 × 10⁻⁶/K, and in insulators tends to overshoot.", "The lowest third of the modes, at 67 cm⁻¹ on average and with 57% of their kinetic energy on Zn, have a Grüneisen parameter of −0.57, and add −1.8 × 10⁻⁶/K to the mean coefficient. For the middle third (175 cm⁻¹, 51% on Zn) those are 1.33 and 4.0, and for the highest (217 cm⁻¹, 57% on Se) 1.80 and 5.3. In our test, a finer set of wavevectors typically moved such a parameter by under 0.1, but by up to 0.4, and a frequency by up to 6%.", "Modes with a negative Grüneisen parameter, which stiffen as the crystal swells, take 2.0 × 10⁻⁶/K from the mean coefficient, which is 21% of what the rest adds. They lie at 64 cm⁻¹ on average, with 56% of their kinetic energy on Zn.", "Zero-point motion changes the static crystal's volume by +0.41%, and warming to 300 K by a further +0.39%, which makes 22.53 Å³ per atom. That takes the bulk modulus from the static crystal's 65.2 GPa to 63.2. The heat capacity at 300 K is 23.7 J/(K·mol of atoms) at constant volume, and 23.8 at constant pressure.", "The calculated modes' frequencies follow, in cm⁻¹ at the volume of 0 K, with each one's Grüneisen parameter under an even pressure in brackets. At q = (1/6, 1/6, 1/6), which stands for 7.4% of the zone: 2 × 33 (−0.52), 77 (1.17), 2 × 208 (1.78), 240 (1.23). At L, which stands for 3.7% of the zone: 2 × 53 (−1.57), 170 (0.58), 2 × 209 (1.93), 212 (1.77). At q = (1/2, 1/6, 1/6), which stands for 22.2% of the zone: 58 (−0.80), 65 (−0.14), 123 (1.15), 209 (1.92), 209 (1.90), 230 (1.28). At q = (1/2, 1/2, 1/6), which stands for 22.2% of the zone: 58 (−1.03), 77 (−0.14), 148 (0.98), 207 (1.72), 208 (1.94), 223 (1.65). At q = (5/6, 1/6, 1/6), which stands for 22.2% of the zone: 67 (−1.31), 81 (−0.51), 168 (1.28), 204 (1.43), 211 (2.04), 220 (1.84). At q = (5/6, 1/2, 1/6), which stands for 22.2% of the zone: 74 (−0.59), 90 (−0.23), 163 (1.16), 194 (1.51), 211 (2.02), 224 (1.86). Here q is in the reciprocal axes of the conventional cell.", "In DFT the crystal is stable at the wavevectors that were calculated, near the volume that zero-point motion gives it, and hasn't been tested elsewhere. It is stable throughout the zone in the learned potentials PET-OMAD, PET-MAD and PET-OMat, on structures that the potentials relaxed and DFT didn't. Left out are defects, melting and other changes of phase, and any anharmonicity beyond the modes' shift with strain."], "on_the_method": {"caveats": ["The wavevectors were chosen by the learned potentials PET-OMAD and PET-MAD, which give 7.0 and 9.2 × 10⁻⁶/K for the mean coefficient, on structures that the potentials relaxed and DFT didn't. In our tests such a set typically missed a denser one's mean coefficient by 1%, and one time in ten by 4%.", "For the middle third (175 cm⁻¹, 51% on Zn) those are 1.33 and 4.0, and for the highest (217 cm⁻¹, 57% on Se) 1.80 and 5.3. In our test, a finer set of wavevectors typically moved such a parameter by under 0.1, but by up to 0.4, and a frequency by up to 6%."]}}, "run_times": {"this_calculation": ["PBEsol single point, 46 runs: from 1 s (2 atoms, 6×6×6 k-mesh) to 66 s (12 atoms, 96 k-points) on 4 vCPUs (Intel Xeon), summing to 19 min.", "PBEsol relaxation (2 atoms, 6×6×6 k-mesh, 4 steps): 2 s on 4 vCPUs (Intel Xeon).", "The learned potential PET-OMAD, relaxation, and quasi-harmonic phonons in supercells (2-atom unit cell): 22 s on 4 vCPUs (AMD EPYC).", "The learned potential PET-MAD, relaxation, and quasi-harmonic phonons in supercells (2-atom unit cell): 22 s on 4 vCPUs (AMD EPYC).", "The learned potential PET-OMat, relaxation, and quasi-harmonic phonons in supercells (2-atom unit cell): 19 s on 4 vCPUs (AMD EPYC).", "Together these used 82 vCPU-minutes."]}}